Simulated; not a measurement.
{"formula": "LaRhO3", "space_group": "Pnma", "property": "point defect", "of": {"defect": "La vacancy"}, "method": {"name": "r²SCAN supercell at one k-point, searched from several starting structures in PBEsol, corrected for its size, and set against HSE06's band edges", "program": "VASP 6.6.1, with our DFT code for the band edges and the permittivity, and pydefect 0.10.1 for the correction", "known_error": "This sort of defect wasn't checked systematically, but donors' levels deeper than 0.1 eV were 0.4 eV from measured ones on average, and anion vacancies' 0.6 eV; formation energies were 0.5 eV off for Schottky and Frenkel pairs, nearly all in halides, and a like calculation of neutral oxygen vacancies was 0.8 eV off."}, "notes": ["Charges from +1 to −3 were calculated, in a supercell of 80 atoms whose images lie 11.0 Å apart. There, at one mean-value k-point, away from Γ, VASP relaxed 38 defect structures with PBEsol, and then, with r²SCAN, the best at each charge that the defect held. A relaxation stops, often at its first step in the second functional, once it is predicted to gain under 4 meV more in the first or 8 meV in the second, and that gain is counted. One that runs out of steps may have up to 50 meV left. The size correction (after Kumagai and Oba) uses a static permittivity of 21 to 22 by axis."], "caution": "Some of these results are doubtful; see the notes after them.", "structure": {"cell": {"a": 5.751, "b": 7.904, "c": 5.516}, "sites": [["La", "4c", 0.0616, 0.25, 0.4843], ["Rh", "4a", 0, 0, 0], ["O", "4c", 0.4759, 0.25, 0.5966], ["O", "8d", 0.2004, 0.5493, 0.6951]], "relaxed_in": "r²SCAN", "starting_structure": "a measured one from the Crystallography Open Database"}, "values": {"host_band_gap_eV": 2.13, "stable_charges": null, "transition_levels": [{"charges": "-2/-3", "above_valence_band_eV": null, "below_conduction_band_eV": null}], "formation_energy_with_fermi_level_at_valence_band_top_eV": {"-2": null, "-3": 5.46}, "formation_energy_with_fermi_level_in_mid_gap_eV": 2.26, "growth_for_these_energies": {"favours_the_defect": "most", "chemical_potentials_from_elements_at_0_K_eV": {"La": -7.98}, "in_equilibrium_with": ["O₂ gas at 1000 K and 1 bar", "solid RhO₂ from the Materials Project"]}, "opposite_growth": {"chemical_potentials_from_elements_at_0_K_eV": {"La": -6.47}, "in_equilibrium_with": ["elemental Rh", "solid La₂O₃ from the Materials Project"], "adds_to_formation_energy_eV": 1.51}}, "ground_state": {"method": "r²SCAN", "program": "our DFT code", "energy_above_hull_meV_per_atom": 0, "magnetic_order": "none"}, "notes_on_the_results": {"notes": ["Aligned by the mean electrostatic potential, HSE06's valence-band top lies 1.00 eV below r²SCAN's, and its conduction-band bottom 0.32 eV above r²SCAN's, whose gap is 0.81 eV with the supercell's settings. Unless it is said below, a deep level stays put while those edges move, so its depth changes by that edge's shift.", "The level (−2/−3) isn't settled: at a charge of −2, the search for a trapped hole found only one that has at most a quarter of its orbital on any one atom, and whose depth this method can't give. Such a carrier can still be a small polaron that one atom shares with its neighbours. By r²SCAN or r²SCAN+rVV10, with the self-interaction taken out, most that we examined had over two thirds of their orbital on seven atoms. It isn't known whether the defect can turn positive. At a charge of −1 the hole has a wide orbital made of the band's own states, so that hole's energy is counted from the valence-band top, and moves with it from r²SCAN to HSE06.", "At a charge of −3, its 8 nearest O (at first 2.36 to 2.75 Å away) move by up to 0.3 Å outwards. At a charge of −1, with two unpaired electrons and 62% of the atoms' spin on six Rh and two O, its 8 nearest O (at first 2.36 to 2.75 Å away) move by up to 0.2 Å outwards.", "At a charge of +1 at least one starting structure didn't settle, or rearranged the whole cell, and is left out. At a charge of −1 or above, the vacancy's holes can bond the anions around it in many ways. So further starting structures brought those anions together, or moved one towards the empty site. The most promising new structures, if any, were also relaxed in r²SCAN, and count where it finds them clearly lower. A still lower one isn't ruled out. This method has missed carriers that trap themselves on low-spin Co in its oxides, so it may miss one on Rh here, and a level near a band edge may in truth be deeper.", "These further numbers aren't settled. A state at a charge of −2 isn't counted, since a carrier might trap itself more deeply. If it is counted, then by r²SCAN's own states, at −1, −2 and −3, the metastable (−2/−3) lies 0.24 eV above the valence-band top, and (−1/−3) lies 0.66 eV above the valence-band top. A carrier in a wide orbital is counted from its band edge there, and moves with it from r²SCAN to HSE06. The energy of a hole in a wide orbital depends on the cell. At its one k-point, the perfect crystal's highest filled level lies 0.11 eV below the valence-band top. At a charge of −2 the search for a trapped hole found one that is bound by 0.51 eV, but only 24% of it lies on its leading atom. The distortion that traps the hole costs 0.23 eV, so that its light would peak at 1.40 eV.", "Whether a charge more positive than −2 is stable isn't known, since that turns on an energy that this method can't give.", "These numbers aren't settled, and are only for information. The charges that came out stable are 0, −1 and −3. With the Fermi level at the valence-band top, the formation energy came out at 4.08 eV or less at a charge of 0, 4.13 eV at −1 and 5.21 eV or less at −2. A bound isn't a run's energy, but that of the next charge with a weakly bound carrier added. Counted from the valence-band top, the runs put the level (−1/−3) at 0.66 eV.", "O₂ is taken as no richer than at 1000 K and 1 bar, and all else is at 0 K. With the Fermi level less than 0.31 eV below the conduction-band bottom its energy is below zero, so it would form until it had pushed the Fermi level back.", "The size correction reaches 1.9 eV, so the energy at a charge of −3 is less sure. Each charge's spin was chosen at a k-point that splits degenerate levels, and in PBEsol unless another came close there, so a higher one may be the true one.", "The remaining notes are on the crystal's structure and ground state.", "Learned potentials relaxed some other structures of this formula and put them higher, and DFT didn't calculate them, so one may still be lower.", "In our tests on compounds of Rh, Ir, Pd, Pt or Au with oxygen or a halogen, so narrow a gap in r²SCAN was typically 45 to 65% narrower than HSE06's, which may itself be too wide."]}, "run_times": {"this_property": ["Our DFT code, r²SCAN single point (20 atoms, 36 k-points): 9 s on 4 vCPUs (AMD EPYC).", "Our DFT code, HSE06 single point with band energies (20 atoms, 64 k-points, bands at 1 k-point): 3.4 min on 16 vCPUs (AMD EPYC).", "Our DFT code, r²SCAN single point with band energies (20 atoms, 90 k-points, bands at 4 k-points): 16 s on 4 vCPUs (AMD EPYC).", "Our DFT code, r²SCAN DFPT Γ-point phonons, permittivity and Born charges with their ground state (20 atoms, 96 k-points, further k-points of its own for the field's response): 2.0 min on 16 vCPUs (AMD EPYC).", "pydefect, finite-size charge corrections, 48 runs: 2 to 4 s each on 4 vCPUs, summing to 1.9 min.", "Its runs, timed or not, include those on the perfect crystal, and any on an element, but not those behind its hull of competing phases."]}}